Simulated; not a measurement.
{"material": "amorphous B₀.₅Be₀.₅O₀.₉₁N₀.₂₃ on 4H-SiC", "family": "amorphous insulators on GaN and silicon carbide", "design": {"channel": "4H-SiC", "host": "B", "guest": "Be", "share": 0.5, "nitrogen": 0.2}, "what": "one periodic stack of amorphous B₀.₅Be₀.₅O₀.₉₁N₀.₂₃ and 4H-SiC(0001), with two interfaces", "formula": "Be32B32C120H24N16O68Si120", "method": "Quenched from the melt with the learned potential PET-MAD, and partly relaxed in r²SCAN with the channel's inner planes held. The barriers use this stack's line-up, HSE06 edges for the channel, and dielectric-dependent PBE0 edges for the vibrating glass. The channel is two mirrored halves, whose backs are capped with hydrogen and face each other across a gap.", "check_against_measurements": {"summary": "Barriers for holes were compared with 18 photoemission values from three groups, mostly of simple oxides on GaN. A change of insulator within one group's values was 0.63 eV off, against 1.03 eV for predicting no change, but among the metal oxides alone it was hardly better than predicting no change. Barriers for electrons failed the same check (1.6 eV off, no better than no change), and oxynitrides, the interface's own dipole and the other properties are unchecked.", "properties": {"barrier for holes": {"bar": "missed, with an error in a change of 0.63 eV, where 0.5 was allowed and predicting no change gives 1.03", "least_change_taken_as_resolved": "0.65 eV"}}, "failed": {"barrier for electrons": "an error in a change of 1.63 eV, against a bar of 0.50 and 1.60 for predicting no change"}}, "known_limit": "Against 12 measured cases on GaN and SiC, ten of this method's conduction edges were within about 0.8 eV, as often high as low. MgO's was about 3 eV too low, and that of an oxide of Al and Ti 1.5 eV too high. So a change in the barrier for electrons between insulators was no better than predicting none.", "caveats": ["By our own rule, a cell is partly crystallised if its cations' strongest Bragg peak is over half a perfect crystal's. Glassy ones have 0.15 to 0.4 of it, and some lie between.", "The hybrid's gaps of these glasses can miss those of real films by about 2 eV either way. Silica's is 9.9 eV against a measured 8.9 (Afanas'ev and Stesmans, 2000), and MgO's barriers on GaN are 2.3 eV for holes and 0.1 for electrons, against a measured 1.2 and 2.8 (Supardan and colleagues, 2019)."], "quench_ps": 13.8, "partly_crystallised": false, "strongest_bragg_peak_of_the_cations": 0.158, "barriers_ev": {"electrons": 2.058, "holes": 2.437}, "r2scan_gap_at_one_k_point_ev": 1.807, "largest_force_left_ev_angstrom": 0.024, "structure_from_learned_potential": {"lattice_angstrom": [[9.228, 5.328, 0.0], [-9.228, 5.328, 0.0], [0.0, 0.0, 44.671]], "sites_fractional": [["Si", 0.9975, 0.5009, 0.6183], ["Si", 0.1604, 0.8301, 0.6125], ["Si", 0.9995, 0.0006, 0.6126], ["Si", 0.1784, 0.3369, 0.6162], ["Si", 0.3311, 0.6707, 0.6156], ["Si", 0.3278, 0.1604, 0.6133], ["Si", 0.5099, 0.5062, 0.6123], ["Si", 0.6673, 0.8377, 0.6143], ["Si", 0.5031, 0.9997, 0.6121], ["Si", 0.6611, 0.3269, 0.6117], ["Si", 0.832, 0.6725, 0.61], ["Si", 0.8298, 0.1688, 0.6144], ["C", 0.1617, 0.6632, 0.6004], ["C", 0.3324, 0.9968, 0.5998], ["C", 0.1665, 0.168, 0.5993], ["C", 0.3387, 0.5052, 0.6011], ["C", 0.4987, 0.8324, 0.5995], ["C", 0.496, 0.3311, 0.5996], ["C", 0.667, 0.6714, 0.5975], ["C", 0.8343, 0.0041, 0.6], ["C", 0.6666, 0.1662, 0.5972], ["C", 0.8316, 0.4993, 0.6013], ["C", 1.0, 0.836, 0.5975], ["C", 0.0043, 0.3365, 0.6034], ["Si", 0.1653, 0.6651, 0.5578], ["Si", 0.3331, 0.9992, 0.5571], ["Si", 0.1664, 0.1674, 0.5572], ["Si", 0.3341, 0.5012, 0.558], ["Si", 0.4995, 0.8327, 0.5573], ["Si", 0.4988, 0.3326, 0.557], ["Si", 0.6661, 0.6678, 0.5562], ["Si", 0.8333, 0.001, 0.5575], ["Si", 0.6668, 0.1662, 0.5562], ["Si", 0.834, 0.4996, 0.5576], ["Si", 0.0002, 0.8341, 0.5561], ["Si", 0.0013, 0.3346, 0.5588], ["C", 0.1667, 0.5, 0.5431], ["C", 0.3333, 0.8333, 0.5431], ["C", 0.1667, 1.0, 0.5431], ["C", 0.3333, 0.3333, 0.5431], ["C", 0.5, 0.6667, 0.5431], ["C", 0.5, 0.1667, 0.5431], ["C", 0.6667, 0.5, 0.5431], ["C", 0.8333, 0.8333, 0.5431], ["C", 0.6667, 1.0, 0.5431], ["C", 0.8333, 0.3333, 0.5431], ["C", 0.0, 0.6667, 0.5431], ["C", 0.0, 0.1667, 0.5431], ["Si", 0.1667, 0.5, 0.5007], ["Si", 0.3333, 0.8333, 0.5007], ["Si", 0.1667, 1.0, 0.5007], ["Si", 0.3333, 0.3333, 0.5007], ["Si", 0.5, 0.6667, 0.5007], ["Si", 0.5, 0.1667, 0.5007], ["Si", 0.6667, 0.5, 0.5007], ["Si", 0.8333, 0.8333, 0.5007], ["Si", 0.6667, 1.0, 0.5007], ["Si", 0.8333, 0.3333, 0.5007], ["Si", 0.0, 0.6667, 0.5007], ["Si", 0.0, 0.1667, 0.5007], ["C", 0.1667, 0.6667, 0.4866], ["C", 0.3333, 0.0, 0.4866], ["C", 0.1667, 0.1667, 0.4866], ["C", 0.3333, 0.5, 0.4866], ["C", 0.5, 0.8333, 0.4866], ["C", 0.5, 0.3333, 0.4866], ["C", 0.6667, 0.6667, 0.4866], ["C", 0.8333, 0.0, 0.4866], ["C", 0.6667, 0.1667, 0.4866], ["C", 0.8333, 0.5, 0.4866], ["C", 0.0, 0.8333, 0.4866], ["C", 0.0, 0.3333, 0.4866], ["Si", 0.1667, 0.6667, 0.4444], ["Si", 0.3333, 0.0, 0.4444], ["Si", 0.1667, 0.1667, 0.4444], ["Si", 0.3333, 0.5, 0.4444], ["Si", 0.5, 0.8333, 0.4444], ["Si", 0.5, 0.3333, 0.4444], ["Si", 0.6667, 0.6667, 0.4444], ["Si", 0.8333, 0.0, 0.4444], ["Si", 0.6667, 0.1667, 0.4444], ["Si", 0.8333, 0.5, 0.4444], ["Si", 0.0, 0.8333, 0.4444], ["Si", 0.0, 0.3333, 0.4444], ["C", 1.0, 0.5, 0.4304], ["C", 0.1667, 0.8333, 0.4304], ["C", 0.0, 0.0, 0.4304], ["C", 0.1667, 0.3333, 0.4304], ["C", 0.3333, 0.6667, 0.4304], ["C", 0.3333, 0.1667, 0.4304], ["C", 0.5, 0.5, 0.4304], ["C", 0.6667, 0.8333, 0.4304], ["C", 0.5, 1.0, 0.4304], ["C", 0.6667, 0.3333, 0.4304], ["C", 0.8333, 0.6667, 0.4304], ["C", 0.8333, 0.1667, 0.4304], ["Si", 1.0, 0.5, 0.388], ["Si", 0.1667, 0.8333, 0.388], ["Si", 0.0, 0.0, 0.388], ["Si", 0.1667, 0.3333, 0.388], ["Si", 0.3333, 0.6667, 0.388], ["Si", 0.3333, 0.1667, 0.388], ["Si", 0.5, 0.5, 0.388], ["Si", 0.6667, 0.8333, 0.388], ["Si", 0.5, 1.0, 0.388], ["Si", 0.6667, 0.3333, 0.388], ["Si", 0.8333, 0.6667, 0.388], ["Si", 0.8333, 0.1667, 0.388], ["C", 0.1667, 0.6667, 0.3739], ["C", 0.3333, 0.0, 0.3739], ["C", 0.1667, 0.1667, 0.3739], ["C", 0.3333, 0.5, 0.3739], ["C", 0.5, 0.8333, 0.3739], ["C", 0.5, 0.3333, 0.3739], ["C", 0.6667, 0.6667, 0.3739], ["C", 0.8333, 0.0, 0.3739], ["C", 0.6667, 0.1667, 0.3739], ["C", 0.8333, 0.5, 0.3739], ["C", 0.0, 0.8333, 0.3739], ["C", 0.0, 0.3333, 0.3739], ["H", 0.1667, 0.6667, 0.3499], ["H", 0.3333, 0.0, 0.3499], ["H", 0.1667, 0.1667, 0.3499], ["H", 0.3333, 0.5, 0.3499], ["H", 0.5, 0.8333, 0.3499], ["H", 0.5, 0.3333, 0.3499], ["H", 0.6667, 0.6667, 0.3499], ["H", 0.8333, 0.0, 0.3499], ["H", 0.6667, 0.1667, 0.3499], ["H", 0.8333, 0.5, 0.3499], ["H", 0.0, 0.8333, 0.3499], ["H", 0.0, 0.3333, 0.3499], ["Si", 0.994, 0.5027, 0.9992], ["Si", 0.1615, 0.8358, 0.9976], ["Si", 0.9938, 0.9951, 0.9998], ["Si", 0.1672, 0.3449, 0.9977], ["Si", 0.345, 0.6738, 0.9981], ["Si", 0.3348, 0.1691, 0.0068], ["Si", 0.4957, 0.4956, 0.0026], ["Si", 0.6689, 0.8387, 0.002], ["Si", 0.5127, 0.0112, 0.9985], ["Si", 0.6716, 0.341, 0.0001], ["Si", 0.8347, 0.669, 0.0012], ["Si", 0.8318, 0.1663, 0.999], ["C", 0.1704, 0.6701, 0.011], ["C", 0.3367, 0.0012, 0.0116], ["C", 0.1657, 0.1706, 0.0107], ["C", 0.3324, 0.5031, 0.0144], ["C", 0.5029, 0.8413, 0.0142], ["C", 0.5012, 0.3331, 0.0159], ["C", 0.6642, 0.6663, 0.0138], ["C", 0.8356, 0.0033, 0.0153], ["C", 0.6705, 0.1736, 0.0143], ["C", 0.834, 0.5044, 0.0158], ["C", 0.0003, 0.836, 0.0153], ["C", 0.9992, 0.3358, 0.0127], ["Si", 0.1672, 0.6671, 0.0549], ["Si", 0.3343, 0.9993, 0.0562], ["Si", 0.1658, 0.1677, 0.0562], ["Si", 0.3322, 0.5009, 0.0564], ["Si", 0.5003, 0.835, 0.0563], ["Si", 0.5008, 0.3333, 0.0578], ["Si", 0.6664, 0.6668, 0.0565], ["Si", 0.8336, 0.0005, 0.0567], ["Si", 0.6679, 0.1678, 0.0562], ["Si", 0.834, 0.5006, 0.0569], ["Si", 0.9996, 0.8331, 0.0566], ["Si", 0.9998, 0.3341, 0.0555], ["C", 0.1667, 0.5, 0.0703], ["C", 0.3333, 0.8333, 0.0703], ["C", 0.1667, 1.0, 0.0703], ["C", 0.3333, 0.3333, 0.0703], ["C", 0.5, 0.6667, 0.0703], ["C", 0.5, 0.1667, 0.0703], ["C", 0.6667, 0.5, 0.0703], ["C", 0.8333, 0.8333, 0.0703], ["C", 0.6667, 1.0, 0.0703], ["C", 0.8333, 0.3333, 0.0703], ["C", 0.0, 0.6667, 0.0703], ["C", 0.0, 0.1667, 0.0703], ["Si", 0.1667, 0.5, 0.1127], ["Si", 0.3333, 0.8333, 0.1127], ["Si", 0.1667, 1.0, 0.1127], ["Si", 0.3333, 0.3333, 0.1127], ["Si", 0.5, 0.6667, 0.1127], ["Si", 0.5, 0.1667, 0.1127], ["Si", 0.6667, 0.5, 0.1127], ["Si", 0.8333, 0.8333, 0.1127], ["Si", 0.6667, 1.0, 0.1127], ["Si", 0.8333, 0.3333, 0.1127], ["Si", 0.0, 0.6667, 0.1127], ["Si", 0.0, 0.1667, 0.1127], ["C", 0.1667, 0.6667, 0.1268], ["C", 0.3333, 0.0, 0.1268], ["C", 0.1667, 0.1667, 0.1268], ["C", 0.3333, 0.5, 0.1268], ["C", 0.5, 0.8333, 0.1268], ["C", 0.5, 0.3333, 0.1268], ["C", 0.6667, 0.6667, 0.1268], ["C", 0.8333, 0.0, 0.1268], ["C", 0.6667, 0.1667, 0.1268], ["C", 0.8333, 0.5, 0.1268], ["C", 0.0, 0.8333, 0.1268], ["C", 0.0, 0.3333, 0.1268], ["Si", 0.1667, 0.6667, 0.1691], ["Si", 0.3333, 0.0, 0.1691], ["Si", 0.1667, 0.1667, 0.1691], ["Si", 0.3333, 0.5, 0.1691], ["Si", 0.5, 0.8333, 0.1691], ["Si", 0.5, 0.3333, 0.1691], ["Si", 0.6667, 0.6667, 0.1691], ["Si", 0.8333, 0.0, 0.1691], ["Si", 0.6667, 0.1667, 0.1691], ["Si", 0.8333, 0.5, 0.1691], ["Si", 0.0, 0.8333, 0.1691], ["Si", 0.0, 0.3333, 0.1691], ["C", 1.0, 0.5, 0.1831], ["C", 0.1667, 0.8333, 0.1831], ["C", 0.0, 0.0, 0.1831], ["C", 0.1667, 0.3333, 0.1831], ["C", 0.3333, 0.6667, 0.1831], ["C", 0.3333, 0.1667, 0.1831], ["C", 0.5, 0.5, 0.1831], ["C", 0.6667, 0.8333, 0.1831], ["C", 0.5, 1.0, 0.1831], ["C", 0.6667, 0.3333, 0.1831], ["C", 0.8333, 0.6667, 0.1831], ["C", 0.8333, 0.1667, 0.1831], ["Si", 1.0, 0.5, 0.2255], ["Si", 0.1667, 0.8333, 0.2255], ["Si", 0.0, 0.0, 0.2255], ["Si", 0.1667, 0.3333, 0.2255], ["Si", 0.3333, 0.6667, 0.2255], ["Si", 0.3333, 0.1667, 0.2255], ["Si", 0.5, 0.5, 0.2255], ["Si", 0.6667, 0.8333, 0.2255], ["Si", 0.5, 1.0, 0.2255], ["Si", 0.6667, 0.3333, 0.2255], ["Si", 0.8333, 0.6667, 0.2255], ["Si", 0.8333, 0.1667, 0.2255], ["C", 0.1667, 0.6667, 0.2396], ["C", 0.3333, 0.0, 0.2396], ["C", 0.1667, 0.1667, 0.2396], ["C", 0.3333, 0.5, 0.2396], ["C", 0.5, 0.8333, 0.2396], ["C", 0.5, 0.3333, 0.2396], ["C", 0.6667, 0.6667, 0.2396], ["C", 0.8333, 0.0, 0.2396], ["C", 0.6667, 0.1667, 0.2396], ["C", 0.8333, 0.5, 0.2396], ["C", 0.0, 0.8333, 0.2396], ["C", 0.0, 0.3333, 0.2396], ["H", 0.1667, 0.6667, 0.2635], ["H", 0.3333, 0.0, 0.2635], ["H", 0.1667, 0.1667, 0.2635], ["H", 0.3333, 0.5, 0.2635], ["H", 0.5, 0.8333, 0.2635], ["H", 0.5, 0.3333, 0.2635], ["H", 0.6667, 0.6667, 0.2635], ["H", 0.8333, 0.0, 0.2635], ["H", 0.6667, 0.1667, 0.2635], ["H", 0.8333, 0.5, 0.2635], ["H", 0.0, 0.8333, 0.2635], ["H", 0.0, 0.3333, 0.2635], ["O", 0.1025, 0.6986, 0.9037], ["Be", 0.4964, 0.9841, 0.684], ["B", 0.9204, 0.0889, 0.8687], ["B", 0.2706, 0.0331, 0.7529], ["B", 0.3766, 0.2759, 0.7213], ["O", 0.6877, 0.69, 0.6897], ["O", 0.5999, 0.567, 0.8089], ["B", 0.4012, 0.6822, 0.6779], ["O", 0.7906, 0.9427, 0.9158], ["B", 0.8841, 0.4983, 0.7372], ["O", 0.527, 0.4242, 0.8909], ["O", 0.1006, 0.4622, 0.7927], ["Be", 0.9896, 0.8256, 0.6618], ["B", 0.5891, 0.2282, 0.8506], ["O", 0.1611, 0.9242, 0.8782], ["N", 0.9616, 0.5001, 0.9614], ["Be", 0.4296, 0.4296, 0.6731], ["O", 0.2758, 0.6661, 0.8761], ["B", 0.0797, 0.8108, 0.8994], ["O", 0.6927, 0.8366, 0.8401], ["B", 0.0467, 0.5035, 0.9405], ["O", 0.5796, 0.6271, 0.9317], ["B", 0.3859, 0.3987, 0.8934], ["N", 0.4984, 0.8207, 0.6948], ["B", 0.2151, 0.4313, 0.9331], ["O", 0.3525, 0.9932, 0.6933], ["O", 0.5739, 0.7967, 0.794], ["N", 0.9248, 0.4741, 0.7085], ["N", 0.8133, 0.136, 0.9612], ["O", 0.5851, 0.1304, 0.7724], ["Be", 0.3072, 0.0141, 0.8518], ["Be", 0.7989, 0.5087, 0.9489], ["Be", 0.6988, 0.2328, 0.7981], ["O", 0.2814, 0.3263, 0.8725], ["O", 0.7358, 0.7195, 0.8813], ["O", 0.3118, 0.7546, 0.7892], ["N", 0.9893, 0.5127, 0.6594], ["O", 0.5607, 0.5437, 0.7418], ["B", 0.9192, 0.923, 0.797], ["N", 0.2174, 0.3305, 0.6541], ["B", 0.1823, 0.6289, 0.8979], ["O", 0.4661, 0.1091, 0.8566], ["O", 0.6714, 0.8472, 0.6496], ["N", 0.1424, 0.5063, 0.9199], ["B", 0.114, 0.0194, 0.8677], ["O", 0.9188, 0.467, 0.7643], ["O", 0.9589, 0.812, 0.6964], ["B", 0.953, 0.3916, 0.7843], ["Be", 0.438, 0.7407, 0.8703], ["O", 0.8237, 0.8075, 0.7816], ["Be", 0.9721, 0.9631, 0.6981], ["O", 0.4833, 0.9096, 0.7457], ["O", 0.5323, 0.0236, 0.6486], ["Be", 0.9272, 0.1865, 0.8234], ["Be", 0.4554, 0.5208, 0.8276], ["B", 0.1689, 0.4033, 0.8126], ["O", 0.5437, 0.036, 0.9614], ["O", 0.4586, 0.444, 0.9678], ["N", 0.9839, 0.0097, 0.8746], ["O", 0.4087, 0.344, 0.8276], ["O", 0.963, 0.9677, 0.9635], ["B", 0.6645, 0.1659, 0.6596], ["O", 0.2266, 0.1137, 0.8483], ["O", 0.2488, 0.0426, 0.7822], ["Be", 0.1552, 0.147, 0.6638], ["O", 0.8297, 0.7014, 0.6461], ["O", 0.8285, 0.9701, 0.7047], ["B", 0.2304, 0.4296, 0.6776], ["N", 0.8493, 0.155, 0.8614], ["N", 0.3128, 0.6816, 0.6532], ["B", 0.847, 0.0532, 0.7295], ["O", 0.3853, 0.1687, 0.7414], ["Be", 0.83, 0.987, 0.9508], ["Be", 0.6161, 0.3254, 0.6831], ["B", 0.5792, 0.8319, 0.8237], ["O", 0.0333, 0.9101, 0.8107], ["B", 0.0199, 0.4565, 0.6881], ["B", 0.612, 0.0365, 0.7541], ["Be", 0.1833, 0.714, 0.6668], ["Be", 0.6713, 0.7136, 0.7925], ["O", 0.1008, 0.2816, 0.8266], ["N", 0.7445, 0.5087, 0.6816], ["B", 0.6499, 0.5004, 0.7505], ["O", 0.1642, 0.3674, 0.9611], ["O", 0.1097, 0.4062, 0.6941], ["Be", 0.1282, 0.2117, 0.7238], ["Be", 0.6669, 0.5912, 0.9064], ["B", 0.8744, 0.5072, 0.6804], ["Be", 0.7505, 0.1884, 0.8838], ["Be", 0.9849, 0.8243, 0.951], ["Be", 0.6559, 0.3919, 0.8956], ["O", 0.2493, 0.9075, 0.8241], ["B", 0.1696, 0.9464, 0.8049], ["O", 0.1278, 0.8111, 0.649], ["O", 0.6414, 0.2866, 0.6477], ["N", 0.375, 0.539, 0.6895], ["O", 0.6748, 0.8498, 0.9655], ["N", 0.86, 0.2563, 0.7971], ["Be", 0.5239, 0.2258, 0.7613], ["O", 0.1374, 0.8508, 0.9627], ["Be", 0.6804, 0.8361, 0.6838], ["O", 0.3899, 0.6776, 0.9628], ["O", 0.7978, 0.1765, 0.6503], ["O", 0.6871, 0.2905, 0.8751], ["N", 0.3395, 0.4314, 0.9208], ["Be", 0.3448, 0.8394, 0.8182], ["Be", 0.252, 0.5993, 0.7939], ["O", 0.3117, 0.5141, 0.8118], ["B", 0.6687, 0.9477, 0.9068], ["O", 0.4732, 0.8483, 0.8374], ["Be", 0.8687, 0.8677, 0.897], ["Be", 0.569, 0.4056, 0.8078], ["N", 0.7457, 0.055, 0.7495], ["Be", 0.4492, 0.7788, 0.7718], ["O", 0.1915, 0.7425, 0.7012], ["N", 0.4498, 0.3043, 0.6937], ["Be", 0.876, 0.1297, 0.7745], ["O", 0.6756, 0.3651, 0.9649], ["O", 0.8463, 0.6716, 0.9648], ["O", 0.6311, 0.2936, 0.8222], ["O", 0.6296, 0.1665, 0.6904], ["Be", 0.8103, 0.6698, 0.7063], ["O", 0.4161, 0.6735, 0.7428], ["Be", 0.42, 0.5332, 0.7272], ["B", 0.4613, 0.4997, 0.9408], ["O", 0.7585, 0.5152, 0.9152], ["O", 0.2999, 0.1358, 0.6495], ["B", 0.4668, 0.7967, 0.7255], ["O", 0.9866, 0.1494, 0.7421], ["O", 0.2022, 0.9122, 0.7369], ["O", 0.6755, 0.0849, 0.9143], ["O", 0.7931, 0.5644, 0.7383], ["Be", 0.5411, 0.7358, 0.9478], ["B", 0.7012, 0.6062, 0.666], ["B", 0.3038, 0.2667, 0.8475], ["O", 0.9756, 0.8236, 0.9146], ["O", 0.5557, 0.5183, 0.6489], ["O", 0.5492, 0.8384, 0.896], ["O", 0.9091, 0.0467, 0.8009], ["B", 0.6445, 0.724, 0.8607], ["O", 0.1227, 0.1106, 0.6985], ["O", 0.0157, 0.9932, 0.6495], ["Be", 0.3673, 0.1351, 0.6797], ["B", 0.2432, 0.8783, 0.7095], ["B", 0.6791, 0.0961, 0.9477], ["O", 0.4972, 0.6252, 0.8583], ["O", 0.2926, 0.3308, 0.7321], ["O", 0.6076, 0.3842, 0.771]]}, "structure_after_r2scan": {"lattice_angstrom": [[9.228, 5.328, 0.0], [-9.228, 5.328, 0.0], [0.0, 0.0, 44.671]], "sites_fractional": [["Si", 0.9973, 0.4979, 0.6179], ["Si", 0.1604, 0.8279, 0.6125], ["Si", 0.9988, 0.998, 0.6126], ["Si", 0.1752, 0.333, 0.616], ["Si", 0.3309, 0.6677, 0.6155], ["Si", 0.3275, 0.1594, 0.6133], ["Si", 0.5088, 0.5031, 0.6123], ["Si", 0.6665, 0.8351, 0.6141], ["Si", 0.502, 0.9974, 0.612], ["Si", 0.6601, 0.3247, 0.6118], ["Si", 0.8314, 0.67, 0.6099], ["Si", 0.829, 0.1667, 0.6142], ["C", 0.1619, 0.6616, 0.6003], ["C", 0.3319, 0.9954, 0.6], ["C", 0.1655, 0.1652, 0.5992], ["C", 0.3378, 0.5024, 0.6011], ["C", 0.4982, 0.8305, 0.5994], ["C", 0.4957, 0.3292, 0.5995], ["C", 0.6663, 0.669, 0.5975], ["C", 0.8337, 0.0019, 0.6001], ["C", 0.6657, 0.1643, 0.5972], ["C", 0.8308, 0.4972, 0.6013], ["C", 0.9995, 0.8336, 0.5975], ["C", 0.0027, 0.3339, 0.6028], ["Si", 0.1654, 0.6648, 0.5578], ["Si", 0.333, 0.9988, 0.5572], ["Si", 0.1663, 0.1668, 0.5572], ["Si", 0.3343, 0.5008, 0.558], ["Si", 0.4995, 0.8323, 0.5574], ["Si", 0.4986, 0.3321, 0.5571], ["Si", 0.6659, 0.6675, 0.5563], ["Si", 0.8334, 0.0007, 0.5576], ["Si", 0.6666, 0.1659, 0.5563], ["Si", 0.8337, 0.4991, 0.5576], ["Si", 0.0001, 0.8338, 0.5562], ["Si", 0.001, 0.334, 0.5586], ["C", 0.1667, 0.5, 0.5431], ["C", 0.3333, 0.8333, 0.5431], ["C", 0.1667, 1.0, 0.5431], ["C", 0.3333, 0.3333, 0.5431], ["C", 0.5, 0.6667, 0.5431], ["C", 0.5, 0.1667, 0.5431], ["C", 0.6667, 0.5, 0.5431], ["C", 0.8333, 0.8333, 0.5431], ["C", 0.6667, 1.0, 0.5431], ["C", 0.8333, 0.3333, 0.5431], ["C", 0.0, 0.6667, 0.5431], ["C", 0.0, 0.1667, 0.5431], ["Si", 0.1667, 0.5, 0.5007], ["Si", 0.3333, 0.8333, 0.5007], ["Si", 0.1667, 1.0, 0.5007], ["Si", 0.3333, 0.3333, 0.5007], ["Si", 0.5, 0.6667, 0.5007], ["Si", 0.5, 0.1667, 0.5007], ["Si", 0.6667, 0.5, 0.5007], ["Si", 0.8333, 0.8333, 0.5007], ["Si", 0.6667, 1.0, 0.5007], ["Si", 0.8333, 0.3333, 0.5007], ["Si", 0.0, 0.6667, 0.5007], ["Si", 0.0, 0.1667, 0.5007], ["C", 0.1667, 0.6667, 0.4866], ["C", 0.3333, 0.0, 0.4866], ["C", 0.1667, 0.1667, 0.4866], ["C", 0.3333, 0.5, 0.4866], ["C", 0.5, 0.8333, 0.4866], ["C", 0.5, 0.3333, 0.4866], ["C", 0.6667, 0.6667, 0.4866], ["C", 0.8333, 0.0, 0.4866], ["C", 0.6667, 0.1667, 0.4866], ["C", 0.8333, 0.5, 0.4866], ["C", 0.0, 0.8333, 0.4866], ["C", 0.0, 0.3333, 0.4866], ["Si", 0.1667, 0.6667, 0.4444], ["Si", 0.3333, 0.0, 0.4444], ["Si", 0.1667, 0.1667, 0.4444], ["Si", 0.3333, 0.5, 0.4444], ["Si", 0.5, 0.8333, 0.4444], ["Si", 0.5, 0.3333, 0.4444], ["Si", 0.6667, 0.6667, 0.4444], ["Si", 0.8333, 0.0, 0.4444], ["Si", 0.6667, 0.1667, 0.4444], ["Si", 0.8333, 0.5, 0.4444], ["Si", 0.0, 0.8333, 0.4444], ["Si", 0.0, 0.3333, 0.4444], ["C", 1.0, 0.5, 0.4304], ["C", 0.1667, 0.8333, 0.4304], ["C", 0.0, 0.0, 0.4304], ["C", 0.1667, 0.3333, 0.4304], ["C", 0.3333, 0.6667, 0.4304], ["C", 0.3333, 0.1667, 0.4304], ["C", 0.5, 0.5, 0.4304], ["C", 0.6667, 0.8333, 0.4304], ["C", 0.5, 1.0, 0.4304], ["C", 0.6667, 0.3333, 0.4304], ["C", 0.8333, 0.6667, 0.4304], ["C", 0.8333, 0.1667, 0.4304], ["Si", 1.0, 0.5, 0.388], ["Si", 0.1667, 0.8333, 0.388], ["Si", 0.0, 0.0, 0.388], ["Si", 0.1667, 0.3333, 0.388], ["Si", 0.3333, 0.6667, 0.388], ["Si", 0.3333, 0.1667, 0.388], ["Si", 0.5, 0.5, 0.388], ["Si", 0.6667, 0.8333, 0.388], ["Si", 0.5, 1.0, 0.388], ["Si", 0.6667, 0.3333, 0.388], ["Si", 0.8333, 0.6667, 0.388], ["Si", 0.8333, 0.1667, 0.388], ["C", 0.1667, 0.6667, 0.3739], ["C", 0.3333, 0.0, 0.3739], ["C", 0.1667, 0.1667, 0.3739], ["C", 0.3333, 0.5, 0.3739], ["C", 0.5, 0.8333, 0.3739], ["C", 0.5, 0.3333, 0.3739], ["C", 0.6667, 0.6667, 0.3739], ["C", 0.8333, 0.0, 0.3739], ["C", 0.6667, 0.1667, 0.3739], ["C", 0.8333, 0.5, 0.3739], ["C", 0.0, 0.8333, 0.3739], ["C", 0.0, 0.3333, 0.3739], ["H", 0.1667, 0.6667, 0.3499], ["H", 0.3333, 0.0, 0.3499], ["H", 0.1667, 0.1667, 0.3499], ["H", 0.3333, 0.5, 0.3499], ["H", 0.5, 0.8333, 0.3499], ["H", 0.5, 0.3333, 0.3499], ["H", 0.6667, 0.6667, 0.3499], ["H", 0.8333, 0.0, 0.3499], ["H", 0.6667, 0.1667, 0.3499], ["H", 0.8333, 0.5, 0.3499], ["H", 0.0, 0.8333, 0.3499], ["H", 0.0, 0.3333, 0.3499], ["Si", 0.9947, 0.5006, 0.999], ["Si", 0.1614, 0.8339, 0.9975], ["Si", 0.9934, 0.9927, 0.9996], ["Si", 0.1668, 0.3418, 0.9977], ["Si", 0.3444, 0.6709, 0.9979], ["Si", 0.3348, 0.168, 0.0064], ["Si", 0.4944, 0.4928, 0.0024], ["Si", 0.668, 0.8355, 0.0017], ["Si", 0.5112, 0.0085, 0.9983], ["Si", 0.671, 0.3385, 0.0001], ["Si", 0.834, 0.6662, 0.001], ["Si", 0.831, 0.1633, 0.9987], ["C", 0.1704, 0.6685, 0.0108], ["C", 0.336, 0.9997, 0.0116], ["C", 0.165, 0.1683, 0.0108], ["C", 0.3318, 0.5008, 0.0144], ["C", 0.5023, 0.839, 0.014], ["C", 0.5011, 0.3313, 0.0159], ["C", 0.6636, 0.6638, 0.0137], ["C", 0.8349, 0.0007, 0.0151], ["C", 0.6698, 0.1712, 0.0142], ["C", 0.8342, 0.5023, 0.0157], ["C", 0.9997, 0.8336, 0.0152], ["C", 0.9987, 0.3333, 0.0125], ["Si", 0.1672, 0.6667, 0.0548], ["Si", 0.3342, 0.9993, 0.0562], ["Si", 0.1657, 0.1672, 0.0562], ["Si", 0.3321, 0.5005, 0.0563], ["Si", 0.5003, 0.8347, 0.0561], ["Si", 0.5009, 0.3329, 0.0577], ["Si", 0.6661, 0.6662, 0.0563], ["Si", 0.8334, 1.0, 0.0566], ["Si", 0.6678, 0.1675, 0.056], ["Si", 0.834, 0.5002, 0.0567], ["Si", 0.9993, 0.8326, 0.0565], ["Si", 0.9995, 0.3335, 0.0554], ["C", 0.1667, 0.5, 0.0703], ["C", 0.3333, 0.8333, 0.0703], ["C", 0.1667, 1.0, 0.0703], ["C", 0.3333, 0.3333, 0.0703], ["C", 0.5, 0.6667, 0.0703], ["C", 0.5, 0.1667, 0.0703], ["C", 0.6667, 0.5, 0.0703], ["C", 0.8333, 0.8333, 0.0703], ["C", 0.6667, 1.0, 0.0703], ["C", 0.8333, 0.3333, 0.0703], ["C", 0.0, 0.6667, 0.0703], ["C", 0.0, 0.1667, 0.0703], ["Si", 0.1667, 0.5, 0.1127], ["Si", 0.3333, 0.8333, 0.1127], ["Si", 0.1667, 1.0, 0.1127], ["Si", 0.3333, 0.3333, 0.1127], ["Si", 0.5, 0.6667, 0.1127], ["Si", 0.5, 0.1667, 0.1127], ["Si", 0.6667, 0.5, 0.1127], ["Si", 0.8333, 0.8333, 0.1127], ["Si", 0.6667, 1.0, 0.1127], ["Si", 0.8333, 0.3333, 0.1127], ["Si", 0.0, 0.6667, 0.1127], ["Si", 0.0, 0.1667, 0.1127], ["C", 0.1667, 0.6667, 0.1268], ["C", 0.3333, 0.0, 0.1268], ["C", 0.1667, 0.1667, 0.1268], ["C", 0.3333, 0.5, 0.1268], ["C", 0.5, 0.8333, 0.1268], ["C", 0.5, 0.3333, 0.1268], ["C", 0.6667, 0.6667, 0.1268], ["C", 0.8333, 0.0, 0.1268], ["C", 0.6667, 0.1667, 0.1268], ["C", 0.8333, 0.5, 0.1268], ["C", 0.0, 0.8333, 0.1268], ["C", 0.0, 0.3333, 0.1268], ["Si", 0.1667, 0.6667, 0.1691], ["Si", 0.3333, 0.0, 0.1691], ["Si", 0.1667, 0.1667, 0.1691], ["Si", 0.3333, 0.5, 0.1691], ["Si", 0.5, 0.8333, 0.1691], ["Si", 0.5, 0.3333, 0.1691], ["Si", 0.6667, 0.6667, 0.1691], ["Si", 0.8333, 0.0, 0.1691], ["Si", 0.6667, 0.1667, 0.1691], ["Si", 0.8333, 0.5, 0.1691], ["Si", 0.0, 0.8333, 0.1691], ["Si", 0.0, 0.3333, 0.1691], ["C", 1.0, 0.5, 0.1831], ["C", 0.1667, 0.8333, 0.1831], ["C", 0.0, 0.0, 0.1831], ["C", 0.1667, 0.3333, 0.1831], ["C", 0.3333, 0.6667, 0.1831], ["C", 0.3333, 0.1667, 0.1831], ["C", 0.5, 0.5, 0.1831], ["C", 0.6667, 0.8333, 0.1831], ["C", 0.5, 1.0, 0.1831], ["C", 0.6667, 0.3333, 0.1831], ["C", 0.8333, 0.6667, 0.1831], ["C", 0.8333, 0.1667, 0.1831], ["Si", 1.0, 0.5, 0.2255], ["Si", 0.1667, 0.8333, 0.2255], ["Si", 0.0, 0.0, 0.2255], ["Si", 0.1667, 0.3333, 0.2255], ["Si", 0.3333, 0.6667, 0.2255], ["Si", 0.3333, 0.1667, 0.2255], ["Si", 0.5, 0.5, 0.2255], ["Si", 0.6667, 0.8333, 0.2255], ["Si", 0.5, 1.0, 0.2255], ["Si", 0.6667, 0.3333, 0.2255], ["Si", 0.8333, 0.6667, 0.2255], ["Si", 0.8333, 0.1667, 0.2255], ["C", 0.1667, 0.6667, 0.2396], ["C", 0.3333, 0.0, 0.2396], ["C", 0.1667, 0.1667, 0.2396], ["C", 0.3333, 0.5, 0.2396], ["C", 0.5, 0.8333, 0.2396], ["C", 0.5, 0.3333, 0.2396], ["C", 0.6667, 0.6667, 0.2396], ["C", 0.8333, 0.0, 0.2396], ["C", 0.6667, 0.1667, 0.2396], ["C", 0.8333, 0.5, 0.2396], ["C", 0.0, 0.8333, 0.2396], ["C", 0.0, 0.3333, 0.2396], ["H", 0.1667, 0.6667, 0.2635], ["H", 0.3333, 0.0, 0.2635], ["H", 0.1667, 0.1667, 0.2635], ["H", 0.3333, 0.5, 0.2635], ["H", 0.5, 0.8333, 0.2635], ["H", 0.5, 0.3333, 0.2635], ["H", 0.6667, 0.6667, 0.2635], ["H", 0.8333, 0.0, 0.2635], ["H", 0.6667, 0.1667, 0.2635], ["H", 0.8333, 0.5, 0.2635], ["H", 0.0, 0.8333, 0.2635], ["H", 0.0, 0.3333, 0.2635], ["O", 0.1011, 0.6891, 0.904], ["Be", 0.4934, 0.9759, 0.6838], ["B", 0.9198, 0.0792, 0.8683], ["B", 0.2689, 0.0249, 0.753], ["B", 0.3761, 0.2694, 0.7216], ["O", 0.6869, 0.684, 0.6897], ["O", 0.6, 0.5561, 0.8087], ["B", 0.3997, 0.6749, 0.6779], ["O", 0.7897, 0.9348, 0.9154], ["B", 0.8821, 0.4871, 0.7369], ["O", 0.5254, 0.4142, 0.8914], ["O", 0.1051, 0.4375, 0.7877], ["Be", 0.9901, 0.8221, 0.6616], ["B", 0.5888, 0.2185, 0.8503], ["O", 0.1609, 0.914, 0.8783], ["N", 0.962, 0.4956, 0.9612], ["Be", 0.4472, 0.4366, 0.6756], ["O", 0.2742, 0.6575, 0.8758], ["B", 0.0793, 0.8019, 0.8996], ["O", 0.6906, 0.825, 0.8398], ["B", 0.0454, 0.4963, 0.9401], ["O", 0.5772, 0.6181, 0.9316], ["B", 0.3843, 0.3889, 0.8933], ["N", 0.4955, 0.8137, 0.6948], ["B", 0.2128, 0.4221, 0.9329], ["O", 0.3497, 0.9869, 0.6931], ["O", 0.5725, 0.786, 0.7934], ["N", 0.9213, 0.4629, 0.708], ["N", 0.81, 0.1292, 0.9609], ["O", 0.5839, 0.121, 0.7726], ["Be", 0.3072, 0.002, 0.8514], ["Be", 0.7985, 0.5041, 0.9488], ["Be", 0.6997, 0.2242, 0.7979], ["O", 0.281, 0.3139, 0.8724], ["O", 0.7342, 0.7094, 0.8812], ["O", 0.3068, 0.7361, 0.7891], ["N", 0.9908, 0.5074, 0.6593], ["O", 0.562, 0.5385, 0.7423], ["B", 0.9173, 0.9107, 0.7968], ["N", 0.204, 0.3217, 0.6536], ["B", 0.1814, 0.6198, 0.8978], ["O", 0.4667, 0.0972, 0.8558], ["O", 0.6691, 0.8414, 0.6494], ["N", 0.14, 0.4961, 0.9194], ["B", 0.114, 0.0091, 0.8675], ["O", 0.9168, 0.453, 0.7637], ["O", 0.959, 0.8088, 0.6963], ["B", 0.9538, 0.3752, 0.7824], ["Be", 0.4363, 0.7307, 0.87], ["O", 0.8217, 0.7955, 0.7811], ["Be", 0.9727, 0.9599, 0.6977], ["O", 0.4804, 0.9001, 0.746], ["O", 0.5316, 0.019, 0.6486], ["Be", 0.9271, 0.1759, 0.8229], ["Be", 0.455, 0.5089, 0.8272], ["B", 0.1709, 0.3862, 0.8102], ["O", 0.5412, 0.0316, 0.9612], ["O", 0.4555, 0.4372, 0.9678], ["N", 0.9835, 0.9994, 0.8738], ["O", 0.4094, 0.3324, 0.8276], ["O", 0.9621, 0.9635, 0.9633], ["B", 0.663, 0.1615, 0.6597], ["O", 0.2268, 0.1019, 0.8478], ["O", 0.2486, 0.0303, 0.7825], ["Be", 0.1534, 0.1448, 0.6636], ["O", 0.8311, 0.6999, 0.646], ["O", 0.8279, 0.9655, 0.7039], ["B", 0.2288, 0.4225, 0.6771], ["N", 0.8464, 0.1434, 0.8611], ["N", 0.3114, 0.6759, 0.6533], ["B", 0.8445, 0.045, 0.7292], ["O", 0.3832, 0.1604, 0.7417], ["Be", 0.8287, 0.981, 0.9505], ["Be", 0.6178, 0.3221, 0.6834], ["B", 0.5777, 0.8205, 0.8231], ["O", 0.0314, 0.8979, 0.8104], ["B", 0.0193, 0.4481, 0.6881], ["B", 0.6096, 0.0265, 0.7541], ["Be", 0.1805, 0.7072, 0.6666], ["Be", 0.6686, 0.7013, 0.7916], ["O", 0.1011, 0.27, 0.8259], ["N", 0.747, 0.5058, 0.6812], ["B", 0.6499, 0.4922, 0.7506], ["O", 0.163, 0.3612, 0.9611], ["O", 0.1118, 0.4023, 0.6949], ["Be", 0.1273, 0.2057, 0.7241], ["Be", 0.6655, 0.582, 0.9065], ["B", 0.8749, 0.5007, 0.6801], ["Be", 0.7482, 0.178, 0.8836], ["Be", 0.9854, 0.8203, 0.951], ["Be", 0.6553, 0.3835, 0.8955], ["O", 0.2465, 0.8926, 0.824], ["B", 0.168, 0.9336, 0.8048], ["O", 0.1267, 0.8061, 0.6489], ["O", 0.6381, 0.2817, 0.6478], ["N", 0.3749, 0.5319, 0.6891], ["O", 0.6735, 0.8439, 0.9651], ["N", 0.8602, 0.2452, 0.797], ["Be", 0.5224, 0.2157, 0.7612], ["O", 0.1384, 0.8485, 0.9626], ["Be", 0.6812, 0.8304, 0.6835], ["O", 0.389, 0.6725, 0.9627], ["O", 0.7968, 0.1744, 0.6501], ["O", 0.6857, 0.2812, 0.8751], ["N", 0.3373, 0.4228, 0.9205], ["Be", 0.3383, 0.82, 0.818], ["Be", 0.252, 0.58, 0.7906], ["O", 0.3128, 0.4992, 0.81], ["B", 0.6668, 0.9382, 0.9064], ["O", 0.4707, 0.8353, 0.8368], ["Be", 0.868, 0.8593, 0.8966], ["Be", 0.5701, 0.3957, 0.8076], ["N", 0.7432, 0.0456, 0.7492], ["Be", 0.4467, 0.7689, 0.7716], ["O", 0.1887, 0.7361, 0.7009], ["N", 0.453, 0.3013, 0.6945], ["Be", 0.8747, 0.1175, 0.774], ["O", 0.6748, 0.3616, 0.9649], ["O", 0.8468, 0.6676, 0.9645], ["O", 0.6324, 0.2853, 0.8221], ["O", 0.6284, 0.1615, 0.6906], ["Be", 0.8113, 0.6645, 0.7061], ["O", 0.4128, 0.6635, 0.7426], ["Be", 0.4189, 0.5254, 0.7274], ["B", 0.4586, 0.4908, 0.9407], ["O", 0.7585, 0.5074, 0.915], ["O", 0.3008, 0.1363, 0.6497], ["B", 0.4642, 0.788, 0.7254], ["O", 0.9844, 0.1397, 0.7422], ["O", 0.1991, 0.9052, 0.7367], ["O", 0.6725, 0.0754, 0.914], ["O", 0.7928, 0.5548, 0.7384], ["Be", 0.5398, 0.7279, 0.948], ["B", 0.7047, 0.6032, 0.6657], ["B", 0.3046, 0.2549, 0.8475], ["O", 0.9753, 0.8163, 0.9146], ["O", 0.5576, 0.5144, 0.6488], ["O", 0.5478, 0.8296, 0.8954], ["O", 0.9075, 0.0345, 0.8006], ["B", 0.6428, 0.7127, 0.8603], ["O", 0.1235, 0.1067, 0.6984], ["O", 0.0162, 0.9899, 0.6494], ["Be", 0.3675, 0.1315, 0.6797], ["B", 0.2398, 0.8718, 0.7093], ["B", 0.6763, 0.09, 0.9474], ["O", 0.4955, 0.6133, 0.8579], ["O", 0.2918, 0.3243, 0.7324], ["O", 0.6065, 0.3742, 0.7707]]}, "definitions": "The barrier for holes is the channel's valence edge less the insulator's, and that for electrons is the insulator's conduction edge less the channel's. By our own rule, the glass's valence edge passes over one filled level for every 20 anions, which in oxides usually puts it 0.2 to 0.7 eV under the highest, and with nitrogen can put it further. Its conduction edge passes over up to as many empty levels that are spread over fewer than ten atoms.", "run_times": ["r²SCAN and HSE06 on the channel's crystal (8 atoms): 8 s on 16 vCPUs (Intel Xeon).", "melt, quench and vibrations of the glass with PET-MAD, 6 runs (145 atoms): 2,279 to 2,402 s each on 4 vCPUs (AMD EPYC, Intel Xeon).", "r²SCAN relaxation of the glass in the DFT code, 6 runs (145 atoms): 237 to 448 s each on 16 vCPUs (Intel Xeon).", "levels of the glass in the DFT code, once with HSE06 and twice with dielectric-dependent PBE0, 6 runs (145 atoms): 210 to 900 s each on 16 vCPUs (Intel Xeon).", "melt and quench of the insulator on the channel with PET-MAD, 10 runs (316 atoms): 1,081 to 1,471 s each on 16 vCPUs (AMD EPYC, Intel Xeon).", "r²SCAN relaxation of the stack in the DFT code, 10 runs (412 atoms): 221 to 407 s each on 16 vCPUs (Intel Xeon)."]}